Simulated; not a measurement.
{"formula": "SmCoSb3", "space_group": "Pbcm", "property": "magnetic ground state among collinear orders", "method": {"name": "r²SCAN", "program": "our DFT code", "known_error": "On metals of V to Ni other than oxides and halides in our tests, it told rightly whether a magnet has a net moment or is an antiferromagnet in 82 of 96, made strong magnets' net moments 14% too large on average, and gave moments to 13 of 22 that have no magnetic order. Its competing phases and elements may have used any of our builds. Put on one zero, their energies agreed within 0.13 meV per atom in nine of ten, but about one magnetic run in fifty ended in another state."}, "notes": ["The moments are spins alone, and a site's is that within a sphere whose radius is about 0.4 of its atom's shortest bond.", "The values with spin–orbit coupling rest on a further run, with no atom moved and the spins started along c. All the others leave it out. That run, and the one without it on the same k-points, are VASP's in r²SCAN, since our DFT code can't add it with our PAW files that hold 4f electrons in the core. VASP's hold them there too.", "Sm is calculated as trivalent, with its 4f electrons held in the core, so their moment and levels are left out. Its PAW file is pslibrary's, regenerated with an added f projector that was set by agreement with VASP.", "r²SCAN puts the magnetic metals Cr, Fe and Co too low in energy beside many of their compounds, so one that has been made can seem unstable, most of all where that element is among its competing phases.", "Plain r²SCAN's moments in the antiferromagnetic metals that we tested were about right where the measured ones are large, but 1 to 2 μB too high where those are about 2 μB or less. Plain r²SCAN also gives moments, small or large, to many metals that have no magnetic order.", "The ground state's values with spin–orbit coupling are our DFT code's without it, plus the changes that VASP finds in r²SCAN, since our DFT code can't add it with our PAW files that hold 4f electrons in the core."], "caution": "Some of these results are doubtful; see the notes after them.", "values": {"magnetic_order_without_4f_moments": "antiferromagnetic", "kind_of_order_is_decided_in_this_method": false, "net_moment_without_4f_moments_μB_per_formula_unit": 0.0, "site_moments_without_4f_moments_μB": {"Co": [0.34, -0.34]}, "with_spin_orbit": {"sizes_of_spin_moments_without_4f_moments_μB": {"Co": 0.22}}, "without_it_on_the_same_k_points": {"sizes_of_spin_moments_without_4f_moments_μB": {"Co": 0.27}}, "list_of_orders": [{"order": "the ground state's order (spins opposed in all of the Co–Co pairs at 2.77 Å and all at 10.66 Å)", "energy_meV_per_magnetic_atom": -0.6}, {"order": "spins opposed in all of the Co–Co pairs at 2.77 Å and none at 10.66 Å", "energy_meV_per_magnetic_atom": -0.3}, {"order": "no moments", "energy_meV_per_magnetic_atom": 0}]}, "structure": {"cell": {"a": 12.647, "b": 6.114, "c": 12.047}, "sites": [["Sm", "4c", 0.2, 0.25, 0], ["Sm", "4d", 0.1962, 0.7211, 0.25], ["Co", "8e", 0.4025, 0.5394, 0.6352], ["Sb", "4c", 0.4729, 0.25, 0], ["Sb", "4c", 0.7209, 0.25, 0], ["Sb", "4d", 0.2855, 0.2317, 0.25], ["Sb", "4d", 0.444, 0.6126, 0.25], ["Sb", "8e", 0.0027, 0.5151, 0.6243]], "relaxed_in": "r²SCAN", "starting_structure": "a calculated one from the Materials Project"}, "ground_state": {"method": "r²SCAN", "program": "our DFT code", "energy_above_hull_meV_per_atom": 67}, "notes_on_the_results": {"notes": ["By their coarse meshes of k-points, the list's energies can be several meV off.", "The magnetic order is undecided, since the lowest states are too close to rank with confidence. The values are for one of them. Spins are opposed in all of the Co–Co pairs at 2.77 Å and in all at 3.93 Å. The spins form alternating (012) layers, 2.1 Å apart. DFT often gives a metal weak moments, outside its 4f shells, that the real one lacks, so this one's may not be real. In the real crystal, ordered 4f spins can induce such weak moments, and set their order.", "This is the lowest state found from 39 collinear starts. The list's distances and energies, per Co, are from rougher runs with fewer k-points, on the structure relaxed from parallel spins. With the two compared states relaxed and with the full k-points, this state lies 0.4 meV per Co below the state without moments."]}}